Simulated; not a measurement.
{"formula": "CuV2S4", "space_group": "Fd-3m", "property": "magnetocrystalline anisotropy and orbital moments", "method": {"name": "r²SCAN with spin–orbit coupling, by second variation with a local stand-in for r²SCAN's exchange–correlation kernel in the spins' response", "program": "dft", "known_error": "We haven't tested its orbital moments against measurements."}, "notes": ["Orbital moments are means over a site's atoms, within atomic spheres, in second variation, and positive where parallel to the atom's spin.", "The finest k-mesh has 216 points, with 136 empty bands and a smearing of 0.1 eV.", "The remaining notes are on the crystal's structure and ground state.", "A real form can lie above another if it is made at high pressure or temperature. DFT can also misrank two forms, as r²SCAN puts rutile above anatase, and hcp Co above bcc.", "Without a U, r²SCAN can turn an insulating sulfide or selenide with moments into a metal, as r²SCAN did GaV₄S₈ in our tests, though most such metals had no gap in HSE06 either.", "r²SCAN can give a metal moments that are too large, or that the real one lacks, and can choose the wrong order."], "caution": "The crystal's structure or ground state is in some doubt; see the notes after the results.", "values": {"anisotropy_constant_MJ_per_m3": null, "spin_magnetisation_T": 0.29, "orbital_moments_μB": {"spins along a": {"Cu": 0.011, "V": -0.031}}}, "structure": {"origin_choice": 2, "cell": {"a": 9.857}, "sites": [["Cu", "8a", 0.125, 0.125, 0.125], ["V", "16d", 0.5, 0.5, 0.5], ["S", "32e", 0.2557, 0.2557, 0.2557]], "relaxed_in": "r²SCAN", "starting_structure": "a calculated one from the Materials Project"}, "ground_state": {"method": "r²SCAN", "program": "dft", "energy_above_hull_meV_per_atom": 20, "magnetic_order": "ferromagnetic"}, "notes_on_the_results": {"notes": ["Spin–orbit coupling is added to the collinear state by second variation. In r²SCAN the spin moments within atomic spheres are Cu −0.12, V 1.48, S −0.08 μB.", "The crystal and its order are cubic, so to second order in the coupling no direction is favoured. The fourth-order constant that is left isn't calculated. In a metal it is usually some hundredths of a MJ/m³, but can be much more where an atom has a large orbital moment.", "The remaining notes are on the crystal's structure and ground state.", "Another structure of this formula, one from the Materials Project in space group F-43m, lies 7 meV per atom below the crystal.", "The V ions lie on a symmetry axis and, by a rough count from the net moment, may have their d level partly filled, and no run started from a Jahn–Teller distortion that alternates from ion to ion. So r²SCAN could have missed a gap that needs such a distortion, or an order of the orbitals or charges."]}, "run_times": {"this_property": ["r²SCAN single point with force-theorem magnetic anisotropy (14 atoms, 6×6×6 k-mesh, spin-polarised): 34 s on 4 vCPUs (AMD EPYC)."]}}